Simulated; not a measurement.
{"formula": "BaMgCo2F8", "space_group": "P-1", "property": "band gap and magnetic moments under pressure", "method": {"name": "r²SCAN+U (U = 2.3 eV on Co), from cells of slightly less and more volume with the shape and atoms relaxed, at 0 K", "program": "dft", "known_error": "In our tests of r²SCAN on nine mostly stiff crystals without moments, the gap's dE/d ln V was on average 1.0 eV from the measured one and its dE/dP 7 meV per GPa, though a soft crystal's error per GPa can be many times that, and those tests say nothing of a magnet's slopes."}, "notes": ["The remaining notes are on the crystal's structure and ground state.", "In our tests on five chlorides and bromides, the gap in r²SCAN with a U was up to 1.5 eV too narrow. We have tested no fluoride, whose gap may be several eV too narrow.", "r²SCAN+U can choose the wrong magnetic order, or give one to a crystal that really has none."], "caution": "Some of these results are doubtful; see the notes after them.", "structure": {"cell": {"a": 4.489, "b": 4.93, "c": 7.709, "alpha": 94.31, "beta": 92.99, "gamma": 92.76}, "sites": [["Ba", "1a", 0, 0, 0], ["Mg", "1b", 0, 0, 0.5], ["Co", "2i", 0.4831, 0.5291, 0.6932], ["F", "2i", 0.1448, 0.2294, 0.3194], ["F", "2i", 0.1842, 0.2306, 0.7111], ["F", "2i", 0.3318, 0.7314, 0.4873], ["F", "2i", 0.4512, 0.727, 0.9184]], "relaxed_in": "r²SCAN+U (U = 2.3 eV on Co)", "starting_structure": "a calculated one from the Alexandria database"}, "values": {"gap_slope_with_pressure_meV_per_GPa": 6.6, "gap_slope_with_log_volume_eV": -0.32, "least_direct_gap_slope_with_log_volume_eV": -0.32, "log_moment_slope_with_log_volume": 0.02, "hydrostatic_bulk_modulus_GPa": 48.9}, "ground_state": {"method": "r²SCAN+U", "program": "dft", "energy_above_hull_meV_per_atom": 106, "band_gap_eV": 3.86, "magnetic_order": "antiferromagnetic"}, "notes_on_the_results": {"notes": ["With 2% less and more volume (steps of 0.02 in ln V), and the shape and atoms relaxed, in the same magnetic order, the pressure changes by +1.01 and −0.94 GPa, which is a bulk modulus of 48.9 GPa. Each 1% of volume changes a by 0.39%, b by 0.35% and c by 0.30%, and the angles too.", "The r²SCAN+U gap changes by +7 meV when squeezed and by −6 meV when stretched, so dE/d ln V is −0.32 eV and dE/dP is 6.6 meV per GPa.", "The gap stays direct, so the least direct gap has nearly the same slope.", "The integral of the spin density's size, which is 0.50 μB per atom, changes by −0.04% when squeezed and by +0.04% when stretched, so d ln m/d ln V is 0.02.", "A slope of under 1 eV in the volume is within the method's error, so even its sign is unsure."]}, "run_times": {"this_property": ["r²SCAN+U relaxation in a fixed cell, 9 runs (24 atoms, 128 k-points, spin-polarised): from 74 s (2 steps) to 3.8 min (4 steps) on 16 vCPUs (AMD EPYC), summing to 20 min.", "r²SCAN+U single point with band energies, 3 runs (24 atoms, 128 k-points, bands at 73 k-points, spin-polarised): 56 to 91 s each on 16 vCPUs (AMD EPYC), summing to 3.4 min.", "Together these used 6.3 vCPU-hours."]}}